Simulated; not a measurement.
{"material": "amorphous SiO₂/largely crystalline HfO₂ with an oxide layer of 75% Po and 25% La", "family": "dipole layers between amorphous silica and largely crystalline hafnia", "design": {"dopant": "La", "codopant": "Po", "share": 75}, "added_cations_1e14_per_cm2": {"La": 1.81, "Po": 5.44}, "method": "Learned potentials made this structure. NEP89 quenched the two films, and PET-MAD relaxed them, and then, with every mass set to 25 u, melted the middle of the stack at 5000 K, held it at 3200 K for 4.5 ps, cooled it to 1400 K in 9 ps and then to 100 K, and relaxed it. r²SCAN at 500 eV (PAW, Γ point, dipole correction) then relaxed it for up to 12 steps, towards 0.12 eV/Å. Atoms tagged 0 stayed where the potentials put them, and those tagged 2 moved as one body. The undoped stacks' and crystalline oxides' values were calculated beforehand in the DFT code, with the same PAW files. A threshold shift is the vacuum step of a blank, which is the same stack with a layer of HfO₂, less this stack's.", "check_against_measurements": "This method missed its check: for six elements, differences between mean shifts were 0.32 V off, where 0.25 was allowed and predicting no change gives 0.44. That supports a large change's direction, and not its size. The other quantities are unchecked. No measured shift was compared for Po.", "limits": "There is no silicon channel, gate metal or fixed charge, and the layer was put at the interface by hand. The potentials have no explicit long-range electrostatics. PET-MAD's energies favour large dipoles more than r²SCAN's do, so it probably exaggerates differences between layers. The slab's free faces can set its gap. The melt's height is fixed by an assumed volume for each oxide, which the added thickness mostly repeats.", "note": "This is one small glass. Its step scatters from glass to glass by 0.6 to 1.2 V, depending on the layer, so only the mean of many is a prediction. A state's shares are as the DFT code divides it among the atoms, and another division would give other shares.", "zero_of_the_shifts": "The blank only adds HfO₂ to HfO₂, which should shift nothing, yet its vacuum step lies 0.26 ± 0.05 V from that of the stack with no layer, for an unknown cause. So the zero of these shifts is unsure by about that much, and those from the blank were mostly more negative than the measured ones.", "threshold_shift_of_all_cells_V": {"mean": -0.697, "standard_error": 0.066, "cells": 127, "mean_from_the_stack_with_no_layer": -0.438}, "r2SCAN": {"vacuum_step_hafnia_less_silica_eV": -0.885, "slab_gap_eV": 3.349, "highest_filled_state_shares": {"Si": 0.0, "O": 0.95, "Hf": 0.04, "Po": 0.0, "La": 0.0}, "lowest_empty_state_shares": {"Si": 0.02, "O": 0.52, "Hf": 0.03, "Po": 0.43, "La": 0.0}, "threshold_shift_V": -1.517, "largest_force_left_eV_per_angstrom": 0.08, "dopants": {"La": {"effective_coordination_number": 6.41, "oxygen_bond_angstrom": 2.468, "share_of_its_oxygens_on_Si": 0.23, "share_of_its_oxygens_on_Hf": 0.62}, "Po": {"effective_coordination_number": 3.4, "oxygen_bond_angstrom": 2.044, "share_of_its_oxygens_on_Si": 0.58, "share_of_its_oxygens_on_Hf": 0.21}}, "Si_O_Si_bridges": 41, "oxygens_on_one_Si": 14, "O_O_bonds": 0}, "structure_from_the_learned_potentials": {"cell_angstrom": [10.5, 10.5, 30.0], "elements": "Si O O O O O Si Si Si O O Si O O O O Si O Si O O Si Si O O O Si O O Si O O Si Si O Si O Si O O Si Si Si O O O O O Si O O O O O O O O O Si O O O Si O Si O Si O O O Si O Hf Hf Hf O O O O O O O O O O O O Hf Hf Hf O O Hf Hf Hf O Hf Hf O Hf Hf O O O O O Hf O O O Hf Hf O Hf O O O Hf O Hf O O O O O O O O Hf O O O O O O Hf Hf Hf O Hf O O O O O O O O Po O O La O Po O O Po O O Po O Po Po La O O O", "tags": "11100010111010010101100000010100011110001100100101010010101101101001010122221122211221111112112221212121112211112111221221111222221221212221112211111111111111111111111", "positions_angstrom": [[9.53, 6.038, 11.386], [9.08, 5.329, 9.999], [5.298, 9.228, 10.278], [1.648, 9.165, 5.802], [3.771, 7.743, 5.424], [7.476, 1.032, 6.065], [3.663, 3.046, 12.49], [8.667, 5.42, 8.478], [8.64, 3.549, 11.457], [3.087, 10.343, 14.608], [7.98, 10.263, 18.815], [5.131, 8.196, 6.211], [0.285, 8.266, 14.771], [7.151, 5.95, 8.358], [3.136, 3.356, 7.367], [9.192, 7.583, 11.364], [9.757, 3.975, 6.456], [8.69, 4.971, 12.326], [4.71, 3.02, 7.339], [4.884, 3.281, 11.454], [1.806, 4.333, 9.546], [0.182, 9.459, 6.418], [2.316, 7.725, 6.12], [6.136, 0.165, 8.087], [9.752, 8.157, 6.081], [8.655, 4.036, 7.644], [6.038, 0.501, 6.528], [3.577, 9.38, 12.218], [9.465, 2.635, 5.651], [1.146, 4.287, 11.021], [4.958, 1.707, 6.401], [1.26, 6.576, 5.701], [10.224, 6.617, 6.266], [4.343, 8.342, 11.208], [4.0, 3.559, 13.986], [5.886, 2.682, 10.313], [9.492, 2.172, 16.883], [5.891, 5.716, 7.369], [1.317, 1.88, 8.669], [0.708, 3.971, 7.173], [6.374, 10.258, 9.663], [4.2, 4.641, 15.236], [0.189, 0.71, 8.828], [9.818, 6.382, 7.837], [9.035, 9.926, 12.488], [0.458, 9.828, 7.994], [9.933, 0.17, 5.702], [6.201, 1.116, 10.528], [9.016, 1.282, 6.418], [2.269, 3.725, 12.018], [6.062, 6.858, 6.195], [10.433, 0.403, 10.371], [9.345, 1.273, 8.039], [4.539, 5.926, 8.261], [3.428, 7.601, 10.088], [2.402, 7.455, 7.73], [1.178, 5.503, 14.397], [9.585, 5.311, 5.528], [3.924, 0.102, 13.219], [3.329, 1.456, 12.55], [4.741, 8.423, 7.782], [7.002, 8.447, 12.492], [10.294, 1.088, 15.97], [5.104, 2.772, 8.884], [8.226, 8.887, 11.557], [5.697, 9.625, 5.705], [1.774, 3.389, 8.238], [0.632, 5.766, 11.493], [5.662, 4.224, 6.77], [4.792, 7.114, 12.163], [3.788, 7.325, 8.537], [7.778, 9.527, 10.112], [4.435, 4.573, 24.136], [7.935, 9.825, 24.154], [6.185, 1.908, 23.039], [7.935, 0.793, 22.762], [2.642, 7.435, 20.902], [0.859, 10.3, 19.117], [6.187, 8.531, 24.523], [4.436, 3.32, 22.551], [7.939, 8.574, 22.569], [5.461, 0.403, 13.613], [9.596, 9.961, 20.704], [6.183, 5.72, 24.569], [6.182, 0.474, 24.575], [10.202, 10.208, 16.811], [6.188, 2.127, 20.839], [0.3, 8.246, 16.778], [4.38, 8.534, 20.491], [6.273, 6.108, 19.352], [6.196, 7.422, 20.976], [4.435, 0.792, 22.754], [9.623, 6.226, 19.115], [0.949, 3.676, 20.368], [4.434, 9.827, 24.151], [0.935, 0.794, 22.755], [0.935, 4.574, 24.142], [7.96, 3.589, 20.448], [4.437, 8.572, 22.568], [6.272, 0.962, 19.012], [7.934, 4.572, 24.14], [7.888, 7.47, 18.999], [2.685, 0.477, 24.572], [2.74, 4.609, 20.315], [6.959, 2.108, 14.886], [9.749, 6.617, 17.039], [2.687, 7.162, 23.048], [9.682, 3.281, 24.515], [9.644, 2.162, 20.846], [0.948, 2.271, 18.921], [4.491, 3.514, 20.367], [0.92, 8.788, 20.465], [9.688, 8.533, 24.525], [7.886, 8.883, 20.394], [9.728, 7.434, 20.87], [7.849, 2.249, 18.926], [7.936, 6.048, 22.756], [9.684, 1.911, 23.043], [4.393, 1.945, 18.925], [9.686, 7.164, 23.05], [2.687, 5.721, 24.569], [5.939, 9.898, 20.236], [5.828, 0.57, 16.87], [2.908, 9.906, 20.432], [2.679, 2.186, 20.941], [2.686, 3.281, 24.507], [0.93, 3.32, 22.557], [9.686, 0.476, 24.576], [2.685, 1.91, 23.038], [7.934, 3.321, 22.554], [4.712, 7.44, 18.852], [9.685, 5.721, 24.569], [0.937, 6.045, 22.755], [8.529, 2.166, 12.313], [0.935, 8.571, 22.568], [9.652, 0.926, 19.189], [0.935, 9.828, 24.15], [6.186, 7.163, 23.048], [6.184, 3.279, 24.508], [2.517, 0.985, 19.285], [6.243, 4.707, 20.831], [0.692, 4.911, 18.59], [4.436, 6.046, 22.751], [2.685, 8.533, 24.522], [4.14, 6.163, 14.613], [9.647, 0.903, 14.515], [1.289, 1.831, 15.763], [10.287, 3.329, 11.03], [3.335, 1.37, 16.002], [0.788, 7.667, 18.792], [2.139, 7.403, 16.384], [2.883, 6.008, 18.366], [4.866, 4.754, 18.749], [7.357, 3.394, 16.422], [3.078, 4.352, 16.356], [7.919, 4.95, 18.8], [6.072, 6.996, 13.782], [7.322, 3.473, 10.471], [5.747, 4.599, 15.719], [10.223, 1.023, 12.435], [5.756, 8.514, 15.013], [2.022, 7.275, 14.306], [6.837, 0.055, 15.12], [0.328, 4.405, 16.222], [8.654, 4.452, 15.428], [2.9, 0.131, 17.438], [9.691, 4.73, 20.633]]}, "structure_after_r2SCAN": {"cell_angstrom": [10.5, 10.5, 30.0], "elements": "Si O O O O O Si Si Si O O Si O O O O Si O Si O O Si Si O O O Si O O Si O O Si Si O Si O Si O O Si Si Si O O O O O Si O O O O O O O O O Si O O O Si O Si O Si O O O Si O Hf Hf Hf O O O O O O O O O O O O Hf Hf Hf O O Hf Hf Hf O Hf Hf O Hf Hf O O O O O Hf O O O Hf Hf O Hf O O O Hf O Hf O O O O O O O O Hf O O O O O O Hf Hf Hf O Hf O O O O O O O O Po O O La O Po O O Po O O Po O Po Po La O O O", "tags": "11100010111010010101100000010100011110001100100101010010101101101001010122221122211221111112112221212121112211112111221221111222221221212221112211111111111111111111111", "positions_angstrom": [[9.58, 6.09, 11.362], [9.108, 5.355, 9.99], [5.17, 9.358, 10.338], [1.648, 9.165, 5.802], [3.771, 7.743, 5.424], [7.476, 1.032, 6.065], [3.663, 2.966, 12.425], [8.667, 5.42, 8.478], [8.669, 3.614, 11.446], [2.972, 10.404, 14.531], [7.828, 10.096, 18.665], [5.131, 8.196, 6.211], [0.21, 8.177, 14.625], [7.151, 5.95, 8.358], [3.136, 3.356, 7.367], [9.306, 7.649, 11.316], [9.757, 3.975, 6.456], [8.717, 5.044, 12.305], [4.71, 3.02, 7.339], [4.919, 3.248, 11.446], [1.827, 4.345, 9.531], [0.182, 9.459, 6.418], [2.316, 7.725, 6.12], [6.136, 0.165, 8.087], [9.752, 8.157, 6.081], [8.655, 4.036, 7.644], [6.038, 0.501, 6.528], [3.372, 9.301, 12.207], [9.465, 2.635, 5.651], [1.176, 4.307, 11.008], [4.958, 1.707, 6.401], [1.26, 6.576, 5.701], [10.224, 6.617, 6.266], [4.251, 8.361, 11.202], [3.977, 3.344, 13.964], [5.933, 2.692, 10.294], [9.353, 2.052, 16.795], [5.891, 5.716, 7.369], [1.317, 1.88, 8.669], [0.708, 3.971, 7.173], [6.338, 10.253, 9.663], [4.116, 4.513, 15.147], [0.189, 0.71, 8.828], [9.818, 6.382, 7.837], [8.802, 10.005, 12.416], [0.458, 9.828, 7.994], [9.933, 0.17, 5.702], [6.322, 1.144, 10.492], [9.016, 1.282, 6.418], [2.31, 3.744, 11.99], [6.062, 6.858, 6.195], [10.411, 0.405, 10.364], [9.345, 1.273, 8.039], [4.539, 5.926, 8.261], [3.395, 7.594, 10.066], [2.402, 7.455, 7.73], [1.007, 5.373, 14.263], [9.585, 5.311, 5.528], [3.799, 0.057, 13.137], [3.287, 1.389, 12.36], [4.741, 8.423, 7.782], [7.054, 8.214, 12.487], [10.208, 0.988, 15.918], [5.104, 2.772, 8.884], [8.174, 8.815, 11.522], [5.697, 9.625, 5.705], [1.774, 3.389, 8.238], [0.681, 5.801, 11.455], [5.662, 4.224, 6.77], [4.752, 7.128, 12.117], [3.788, 7.325, 8.537], [7.674, 9.39, 10.065], [4.295, 4.403, 23.996], [7.795, 9.656, 24.014], [6.045, 1.739, 22.899], [7.795, 0.624, 22.622], [2.506, 7.256, 20.73], [0.722, 10.129, 19.017], [6.047, 8.361, 24.383], [4.296, 3.15, 22.411], [7.799, 8.405, 22.429], [5.372, 0.213, 13.471], [9.437, 9.793, 20.565], [6.043, 5.55, 24.428], [6.042, 0.305, 24.435], [10.099, 10.086, 16.72], [6.031, 1.95, 20.689], [0.197, 8.106, 16.646], [4.249, 8.36, 20.368], [6.134, 5.935, 19.206], [6.065, 7.246, 20.829], [4.295, 0.623, 22.614], [9.483, 6.073, 18.977], [0.795, 3.501, 20.236], [4.295, 9.657, 24.011], [0.795, 0.624, 22.615], [0.795, 4.405, 24.001], [7.823, 3.421, 20.313], [4.297, 8.403, 22.427], [6.123, 0.794, 18.9], [7.794, 4.403, 23.999], [7.749, 7.302, 18.854], [2.545, 0.307, 24.432], [2.592, 4.43, 20.187], [6.823, 1.971, 14.808], [9.627, 6.494, 16.874], [2.547, 6.993, 22.908], [9.542, 3.111, 24.374], [9.504, 2.007, 20.697], [0.818, 2.094, 18.791], [4.345, 3.343, 20.235], [0.785, 8.614, 20.342], [9.548, 8.364, 24.384], [7.739, 8.709, 20.258], [9.592, 7.269, 20.716], [7.683, 2.085, 18.782], [7.796, 5.879, 22.616], [9.544, 1.742, 22.903], [4.24, 1.776, 18.75], [9.547, 6.994, 22.909], [2.547, 5.552, 24.429], [5.798, 9.723, 20.099], [5.631, 0.412, 16.717], [2.782, 9.73, 20.312], [2.552, 2.018, 20.801], [2.546, 3.112, 24.367], [0.79, 3.151, 22.417], [9.546, 0.306, 24.436], [2.545, 1.74, 22.897], [7.795, 3.151, 22.414], [4.591, 7.276, 18.714], [9.545, 5.552, 24.429], [0.797, 5.876, 22.615], [8.54, 2.259, 12.333], [0.796, 8.402, 22.427], [9.51, 0.744, 19.062], [0.795, 9.658, 24.01], [6.046, 6.994, 22.907], [6.044, 3.109, 24.368], [2.374, 0.802, 19.183], [6.11, 4.539, 20.685], [0.541, 4.746, 18.455], [4.296, 5.876, 22.61], [2.545, 8.364, 24.381], [4.015, 5.985, 14.425], [9.587, 0.824, 14.452], [1.194, 1.752, 15.732], [10.312, 3.369, 11.027], [3.227, 1.299, 16.017], [0.645, 7.514, 18.644], [2.021, 7.213, 16.25], [2.746, 5.866, 18.294], [4.731, 4.568, 18.614], [7.252, 3.282, 16.319], [2.97, 4.224, 16.239], [7.784, 4.774, 18.625], [5.971, 6.869, 13.734], [7.341, 3.534, 10.46], [5.665, 4.526, 15.639], [10.105, 0.983, 12.415], [5.648, 8.359, 14.957], [1.893, 7.104, 14.191], [6.685, -0.061, 15.019], [0.201, 4.265, 16.116], [8.524, 4.306, 15.286], [2.738, -0.042, 17.314], [9.536, 4.576, 20.487]]}, "run_times": ["melt and quench of 2 cells with the learned potential PET-MAD, 64 runs (167 atoms): 2,121 to 5,614 s each on 4 vCPUs (AMD EPYC, Intel Xeon).", "r²SCAN relaxation, 128 runs (167 atoms): 525 to 2,650 s each on 16 vCPUs (AMD EPYC, Intel Xeon).", "HSE06 single point, 4 runs (167 atoms): 605 to 1,013 s each on 16 vCPUs (AMD EPYC)."]}